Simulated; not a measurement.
{"formula": "KFeF4", "space_group": "Cmcm", "property": "dielectric response", "method": {"name": "r²SCAN+U (U = 2.5 eV on Fe) finite displacements for the vibrations and the Born charges, by forces and Berry phases, and HSE06 perturbation theory for the electronic permittivity, at 0 K, in its magnetic order and averaged over that order's domains", "program": "dft", "known_error": "In our tests of this method on magnetic insulators in which HSE06 gave a value, most of them with a U, the electronic permittivity was typically 5% from the measured one (12 crystals, whose mean errors reached 10%), and the static one typically 7% (15, many measured at room temperature, whose mean errors reached 21%)."}, "notes": ["Perturbation theory here doesn't take r²SCAN with spin, so the electronic permittivity is HSE06's, on the same structure.", "The indices and the reflectance, at normal incidence, hold well below the gap and above the vibrations, and the polarisability is by Clausius and Mossotti's relation. A single permittivity is a mean over directions, and the single index and the reflectance follow from the mean electronic permittivity. The principal indices are listed lowest first, and the birefringence is their spread.", "Tensors have x along a and y in the plane of a and b, and a Born tensor is that of the atom at its site's listed position, with a row for each direction of the field. An element's sites are numbered in the structure's order.", "The listed frequencies are harmonic, at Γ and transverse, with each degenerate set given once. Stability away from Γ wasn't calculated.", "The remaining notes are on the crystal's structure and ground state.", "In our tests on five chlorides and bromides, the gap in r²SCAN with a U was up to 1.5 eV too narrow. We have tested no fluoride, whose gap may be several eV too narrow.", "r²SCAN+U can choose the wrong magnetic order, or give one to a crystal that really has none."], "structure": {"cell": {"a": 3.942, "b": 12.135, "c": 7.661}, "sites": [["K", "4c", 0, 0.2712, 0.25], ["Fe", "4a", 0, 0, 0], ["F", "4b", 0, 0.5, 0], ["F", "4c", 0, 0.0379, 0.25], ["F", "8f", 0, 0.1518, 0.5508]], "relaxed_in": "r²SCAN+U (U = 2.5 eV on Fe)", "starting_structure": "a calculated one from the Materials Project"}, "values": {"static_permittivity": 6.63, "electronic_permittivity": 2.19, "ionic_permittivity": 4.45, "refractive_index": 1.48, "principal_refractive_indices": [1.468, 1.482, 1.486], "birefringence": 0.019, "reflectance_below_the_gap": 0.037, "electronic_polarisability_Å3_per_formula_unit": 6.2, "static_permittivity_tensor": [[6.96, 0, 0], [0, 5.97, 0], [0, 0, 6.97]], "electronic_permittivity_tensor": [[2.21, 0, 0], [0, 2.15, 0], [0, 0, 2.2]], "born_charges_e": [{"site": "K", "mean": 1.2, "tensor": [[1.12, 0, 0], [0, 1.26, 0], [0, 0, 1.21]]}, {"site": "Fe", "mean": 3.46, "tensor": [[3.65, 0, 0], [0, 3.13, -0.1], [0, 0.07, 3.59]]}, {"site": "F1", "mean": -1.23, "tensor": [[-2.45, 0, 0], [0, -0.58, 0.03], [0, 0.01, -0.67]]}, {"site": "F2", "mean": -1.22, "tensor": [[-0.65, 0, 0], [0, -0.7, 0], [0, 0, -2.3]]}, {"site": "F3", "mean": -1.1, "tensor": [[-0.83, 0, 0], [0, -1.56, -0.13], [0, -0.19, -0.92]]}], "infrared_active_frequencies_cm-1": [89, 104, 109, 122, 148, 173, 174, 189, 209, 215, 230, 243, 287, 389, 465, 470, 525, 543], "permittivity_that_each_adds": [0.02, 0.02, 0.06, 0.93, 0.03, 0.01, 0.01, 0.02, 1.12, 1.25, 0.0, 0.11, 0.01, 0.04, 0.29, 0.27, 0.01, 0.24], "other_optical_frequencies_cm-1": [97, 105, 107, 152, 163, 178, 195, 200, 208, 219, 289, 425, 461, 501, 557], "highest_polar_longitudinal_frequency_cm-1": 635}, "ground_state": {"method": "r²SCAN+U", "program": "dft", "energy_above_hull_meV_per_atom": 0, "magnetic_order": "antiferromagnetic"}, "notes_on_the_results": {"notes": ["Of the 4.45 that the ions add to the mean permittivity, 1.25 comes from the vibration at 215 cm⁻¹ (kinetic energy 62% F, 28% Fe and 10% K), 1.12 from that at 209 cm⁻¹ (64% F and 32% Fe) and 0.93 from that at 122 cm⁻¹ (67% K and 30% F). The polar vibrations' mean frequency, weighted by what each adds and taken over inverse squares, is 187 cm⁻¹. That leaves out those under 122 cm⁻¹, which together add only 0.10.", "The lowest optical vibration's kinetic energy is 65% F and 25% Fe, and the highest one's 100% F.", "The structure's symmetry forbids piezoelectricity.", "For comparison, the crystal was relaxed again and calculated wholly in PBEsol, with a U of 3.5 eV on Fe. Its volume there is 0.3% larger. Its gap on the k-mesh is then 2.89 eV. That gives a mean electronic permittivity of 2.51 and a static one of 7.85, with the lowest vibration at 83 cm⁻¹. That relaxation, and any run in PBEsol with phonons or Berry phases, count in this record's times, but not in its values."]}, "run_times": {"this_property": ["r²SCAN+U finite-difference Γ-point phonons with their ground state (24 atoms, 24 k-points, spin-polarised): 2.9 min on 16 vCPUs (AMD EPYC).", "r²SCAN+U single point with Berry-phase polarisation, 21 runs (24 atoms, 36 k-points, spin-polarised): 9 to 31 s each on 16 vCPUs (AMD EPYC), summing to 6.5 min.", "HSE06 single point (24 atoms, 8 k-points, spin-polarised): 21 s on 16 vCPUs (AMD EPYC).", "HSE06 DFPT permittivity and Born charges with their ground state (24 atoms, 8 k-points, further k-points of its own for the field's response, spin-polarised): 3.0 min on 32 vCPUs (AMD EPYC).", "PBEsol+U single point, 2 runs (24 atoms, spin-polarised): 10 s (24 k-points) and 19 s (120 k-points) on 4 vCPUs.", "PBEsol+U relaxation (24 atoms, 24 k-points, spin-polarised, 5 steps): 29 s on 4 vCPUs (Intel Xeon 6975P-C).", "PBEsol+U single point with band energies, 3 runs (24 atoms, 120 k-points, spin-polarised): from 21 s (bands at 41 k-points) to 42 s (bands at 88 k-points) on 16 vCPUs, summing to 87 s.", "PBEsol+U DFPT Γ-point phonons, permittivity and Born charges with their ground state (24 atoms, 48 k-points, further k-points of its own for the field's response, spin-polarised): 2.3 min on 16 vCPUs (AMD EPYC).", "Together these used 5.2 vCPU-hours."]}}